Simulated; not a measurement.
{"material": "amorphous Ta₄₈Al₂₇Hf₂₅ oxide", "nominal_atomic_percent": {"Al": 8.7, "Hf": 8.05, "O": 67.79, "Ta": 15.46}, "how_its_cells_were_made": "The learned potential PET-MAD-S 1.6 cooled 6 melts of about 99 atoms (starting temperature 4100 to 4500 K) at 90 to 99 K/ps, with its pressure corrected to DFT's, to 45% of their starting temperature, and then to 300 K in a few ps. VASP, in r²SCAN+rVV10 without spin, then relaxed each glass's atoms and volume at 0 K. Springs kept the hot anions from pairing. So fast a quench leaves more disorder than a real glass has, and the composition may really crystallise or unmix.", "cell": "Number 5 of 6. One cell's values scatter about the glass's.", "atoms_in_the_cell": {"Al": 8, "Hf": 8, "O": 68, "Ta": 16}, "structure": {"method": "A learned potential's quench, last relaxed in r²SCAN+rVV10 by our DFT code.", "cubic_cell_side_angstrom": 10.978, "positions_angstrom": {"Al": [[1.86, 0.53, 8.94], [8.73, 1.48, 8.1], [7.24, 7.37, 6.24], [9.72, 5.89, 5.59], [7.49, 4.48, 4.18], [7.33, 10.11, 8.01], [1.36, 7.46, 5.18], [3.58, 9.09, 5.43]], "Hf": [[3.78, 6.43, 7.15], [9.5, 8.79, 3.99], [1.36, 10.97, 6.13], [9.93, 6.1, 10.92], [7.39, 10.54, 0.15], [7.31, 6.93, 1.77], [4.86, 6.6, 4.02], [3.4, 3.1, 7.81]], "O": [[7.04, 9.04, 1.68], [9.74, 2.19, 6.47], [10.66, 6.41, 8.96], [6.72, 5.86, 3.48], [4.87, 2.45, 3.95], [0.99, 10.39, 7.94], [7.59, 3.24, 2.93], [3.44, 10.74, 9.43], [5.66, 0.21, 3.29], [9.72, 2.2, 3.95], [1.33, 6.64, 3.59], [0.17, 7.63, 0.31], [2.25, 1.51, 7.52], [3.63, 10.91, 5.49], [1.56, 6.96, 6.9], [7.01, 1.18, 5.23], [8.53, 10.58, 3.68], [1.37, 10.22, 0.17], [5.01, 7.27, 8.74], [3.29, 1.11, 1.21], [0.11, 9.43, 2.76], [3.61, 5.18, 3.28], [10.49, 7.41, 5.24], [3.78, 8.58, 10.52], [5.13, 2.92, 1.27], [5.64, 10.38, 7.56], [3.67, 8.67, 7.21], [2.66, 4.72, 6.85], [1.29, 1.92, 5.23], [0.56, 3.98, 3.5], [5.25, 7.46, 2.28], [10.26, 2.61, 1.13], [1.33, 3.88, 8.98], [7.41, 5.63, 8.77], [6.68, 3.91, 5.56], [5.87, 6.65, 0.03], [8.45, 0.06, 6.97], [8.3, 7.35, 10.78], [2.68, 6.28, 9.04], [8.17, 5.85, 6.42], [5.63, 6.63, 6.05], [4.06, 2.47, 9.55], [9.92, 4.3, 10.08], [10.15, 1.71, 9.17], [6.38, 9.24, 9.71], [5.02, 4.66, 7.82], [5.25, 10.46, 0.73], [1.99, 3.74, 1.07], [9.25, 4.78, 4.26], [7.8, 0.33, 9.29], [2.59, 6.48, 1.05], [7.3, 1.16, 1.25], [7.85, 8.25, 4.93], [10.89, 4.79, 6.4], [3.4, 9.43, 2.19], [1.82, 9.19, 5.21], [4.08, 4.7, 10.79], [9.05, 7.62, 2.46], [4.98, 8.8, 4.36], [1.68, 1.71, 10.28], [4.79, 2.22, 6.71], [10.48, 10.58, 5.35], [8.53, 5.15, 1.39], [3.28, 7.15, 5.22], [10.95, 5.26, 1.53], [7.6, 2.88, 8.04], [7.51, 8.27, 7.76], [9.31, 10.07, 0.37]], "Ta": [[10.89, 9.32, 0.96], [3.26, 10.33, 0.56], [5.34, 9.45, 2.51], [3.44, 2.82, 0.28], [6.83, 4.38, 7.35], [0.06, 2.83, 10.28], [3.83, 6.49, 10.61], [10.92, 3.1, 5.21], [6.18, 2.03, 2.46], [6.92, 7.25, 9.48], [9.79, 3.94, 2.35], [8.91, 0.72, 5.09], [5.12, 1.16, 5.26], [1.91, 5.31, 2.46], [4.56, 9.34, 8.73], [0.99, 5.55, 8.03]]}}, "density": {"method": "The volume that VASP's r²SCAN+rVV10 gave after the learned potential's quench.", "known_error": "It was 4% from the measured density (root mean square) in 45 oxide glasses and dense films.", "g_per_cm3": 7.06}, "thermal_conductivity": {"method": "Calculated by the harmonic theory of Allen and Feldman, in r²SCAN+rVV10 without spin, by our plane-wave PAW DFT code. That relaxed the cell's atoms again at its volume, to 0.003 eV/Å, and found its force constants by perturbation theory, at 500 eV and Γ. They were interpolated to 4×4×4 wavevectors, with the long-ranged forces of the Born charges. A mode's diffusivity sums its couplings to the others by the heat flux, and we gave that sum's delta function a Gaussian's standard deviation of 1.2 meV, which is four spacings of the lower half of the modes. The modes have Bose–Einstein statistics, and the structure is frozen at every temperature. Anharmonicity, the long free paths of sound waves, any electrons' heat and a film's interfaces are left out.", "known_error": "It usually reads low, and it failed its check on films. For about 55 bulk oxide glasses at room temperature, it gave a median 0.8 of the measured value, and 0.65 to 1.1 for eight in ten. About a quarter of those were measured as diffusivities, which we multiplied by our own heat capacities. For 19 oxide and nitride films the median was 0.8 too, but that range was 0.5 to 1.6, and it predicted the changes between one laboratory's films no better than assuming none. In–Zn and In–Ga–Zn oxides read 0.45 to 0.75, and no oxide of Hf or Zr could be checked. Other temperatures are nearly unchecked, and the cold values can be much lower still, as Si₃N₄'s was at 100 K.", "at_300_k_w_per_m_k": 0.664, "along_x_y_and_z_at_300_k_w_per_m_k": [0.647, 0.659, 0.686], "by_temperature_w_per_m_k": {"100 K": 0.319, "150 K": 0.442, "200 K": 0.537, "250 K": 0.609, "300 K": 0.664, "400 K": 0.736, "500 K": 0.778, "600 K": 0.804}}, "dielectric_response": {"method": "Perturbation theory in r²SCAN+rVV10 by our DFT code, on a shifted 2×2×2 mesh, with the ions' part from the harmonic modes at Γ. One soft mode can dominate that part in a cell.", "known_error": "These weren't themselves checked against measurements. In 356 oxide cells both constants were a median 2% above those of a method in VASP, whose static constant erred by about 25% against measured oxides. That one was 1.6 to 1.8 times too high for five of nine films with much La or Zr, and only 0.4 to 0.6 of the four highest measured constants, those of Nb₂O₅, SrTa₂O₆, LaLuO₃ and a bismuth borate.", "electronic_dielectric_constant": 3.83, "static_dielectric_constant": 14.8, "mean_born_charges_e": {"Al": 3.13, "Hf": 4.97, "O": -2.28, "Ta": 5.64}}, "run_times": ["r²SCAN+rVV10 relaxation, perturbation theory with a field and Allen–Feldman sums in our DFT code (100 atoms): 606 s on 16 vCPUs (AMD EPYC)."]}